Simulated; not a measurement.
{"formula": "Mg3CdTe4", "space_group": "P-43m", "property": "a dopant's or impurity's charge states, levels and formation energy", "of": {"defect": "Pb on Cd's site"}, "series": ["Guests on Cd's site in Mg3CdTe4 (P-43m)", "Pb on Cd's site in different crystals"], "results": {"r²SCAN+rVV10": {"method": {"name": "r²SCAN+rVV10 supercell at one k-point, searched from several starting structures in PBEsol, corrected for its size, and set against HSE06's band edges, with the energies of the states that are stable or nearly so from a larger supercell of 96 atoms", "program": "VASP 6.6.1 for the supercells and the alignment of the band edges, and our DFT code for the host's permittivities, gap in HSE06 and competing phases, with our own scripts for the search, the relaxations and the size correction", "known_error": "As it's run here, against 16 measured levels of s and p elements on a site (12 in Si or Ge), this method was 0.09 eV off on average, or 7% of the gap (34% at worst), where guessing mid-gap is 31% off. That passed our mark. It gave no value for 2 more. The tests of the method as it's run here weren't blind: the calculation, and our rules for which values count, were refined after results on those cases had been seen, though nothing was fitted to them. Formation energies were checked only for 8 interstitial 3d metals in Si, and were 0.43 eV (16%) from measured ones on average, and mostly too low.", "formation_energies": "They are VASP's, all raised by 0.03 eV, which is our DFT code's difference from it on single points at a charge of 0, each with its own elements. That is because VASP's PAW files here are lighter."}, "values": {"host_band_gap_in_HSE06_eV": 2.75, "stable_charges": [2, 1, 0], "transition_levels": [{"charges": "+2/+1", "above_valence_band_eV": 0.23, "below_conduction_band_eV": 2.53}, {"charges": "+1/0", "above_valence_band_eV": 0.83, "below_conduction_band_eV": 1.92}], "formation_energy_with_fermi_level_at_valence_band_top_eV": {"+2": -0.17, "+1": 0.06, "0": 0.89, "-1": 3.95, "-2": 7.29}, "formation_energy_with_fermi_level_in_mid_gap_eV": 0.89, "growth_for_these_energies": {"favours_the_defect": "most", "chemical_potentials_from_elements_at_0_K_eV": {"Pb": -0.88, "Cd": -0.94}, "in_equilibrium_with": ["solid PbTe from the Materials Project", "solid CdTe from the Materials Project"]}, "unpaired_electrons": {"+2": 0, "+1": 1, "0": 0}, "capture_of_a_carrier": {"charge_before": 1, "captures": "electron", "zero_phonon_line_eV": 1.92, "relaxation_energy_eV": 0.23, "mean_phonon_energy_meV": 25, "huang_rhys_factor": 9.3, "classical_barrier_to_nonradiative_capture_eV": 3.14, "emission_peak_if_radiative_eV": 1.69, "emission_width_at_300_K_eV": 0.27}}, "bader_charges": {"method": "Bader's partition of r²SCAN+rVV10's density in our DFT code, on VASP's structures and spins, in units of e. They are usually much smaller than formal charges.", "by_the_cell's_charge": {"+2": {"guest": 0.7, "atom_that_it_replaces": 0.62, "nearest_neighbours": [{"element": "Te", "count": 4, "mean_charge": -1.05, "in_the_perfect_crystal": -1.36}]}, "+1": {"guest": 0.71, "atom_that_it_replaces": 0.62, "nearest_neighbours": [{"element": "Te", "count": 4, "mean_charge": -1.21, "in_the_perfect_crystal": -1.36}]}, "0": {"guest": 0.73, "atom_that_it_replaces": 0.62, "nearest_neighbours": [{"element": "Te", "count": 4, "mean_charge": -1.38, "in_the_perfect_crystal": -1.36}]}}}, "second_code": {"method": "Our DFT code repeated the stable states in r²SCAN+rVV10 as single points on VASP's structures and spins, with its own PAW files and its own energies of the elements. It then searched each for a lower electronic state, with the spin free and the atoms held. The structures, the band edges, any change in a larger supercell and any hydrogen-like estimate are taken from the first calculation, so those aren't checked.", "levels_above_valence_band": {"(+2/+1)": {"VASP_eV": 0.23, "dft_eV": 0.24, "difference_as_percent_of_the_gap": 0.5}, "(+1/0)": {"VASP_eV": 0.83, "dft_eV": 0.84, "difference_as_percent_of_the_gap": 0.3}}, "formation_energy_from_the_elements_in_mid_gap": {"VASP_eV": 0.92, "dft_eV": 0.95, "difference_as_percent": 3.0}, "search_by_charge": {"+2": "It found no state more than 0.05 eV lower.", "+1": "It found no state more than 0.05 eV lower.", "0": "It found no state more than 0.05 eV lower."}}, "g0w0": {"method": "Our DFT code ran G₀W₀ from r²SCAN, without spin–orbit coupling, on the host's own cell, with a k-mesh of 3×3×3, and on the defect's closed shells, with the supercell's 48 sites and one k-point. A closed shell's quasiparticle gives the level with the atoms held, and our own code corrects that for the cell's size, taking its charge as a point. VASP's energy of the relaxation that follows is added where an electron leaves, and subtracted where one arrives. A level that takes several electrons at once is the mean of its steps. These levels weren't converged in the cell's size or checked against measurements, and a d or f level can depend strongly on the functional from which G₀W₀ starts.", "host's_gap_eV": 3.29, "levels": {"(+2/+1)": {"r²SCAN+rVV10's_level_as_percent_of_HSE06's_gap": 8, "G₀W₀'s_level_above_its_valence_band_eV": 0.43, "as_percent_of_its_gap": 13, "steps": [{"from_charge": 2, "to_charge": 1, "G₀W₀'s_level_with_the_atoms_held_eV": 0.65, "r²SCAN+rVV10's_relaxation_energy_eV": 0.23}]}, "(+1/0)": {"r²SCAN+rVV10's_level_as_percent_of_HSE06's_gap": 30, "G₀W₀'s_level_above_its_valence_band_eV": 0.99, "as_percent_of_its_gap": 30, "steps": [{"from_charge": 0, "to_charge": 1, "G₀W₀'s_level_with_the_atoms_held_eV": 0.77, "r²SCAN+rVV10's_relaxation_energy_eV": 0.22}]}}}}, "HSE06": {"method": {"name": "HSE06 supercell at one k-point, with the atoms relaxed from where r²SCAN+rVV10 left them after a search in PBEsol, and corrected for its size, with r²SCAN+rVV10's changes of energy in a larger supercell of 96 atoms", "program": "Our DFT code, after the semilocal runs in VASP 6.6.1, with our own scripts for the search, the relaxations and the size correction", "known_error": "As it's run here, against 18 measured levels of s and p elements on a site (13 in Si or Ge), this method was 0.08 eV off on average, or 9% of the gap (36% at worst), and mostly too high, where guessing mid-gap is 32% off. That passed our mark. The tests of the method as it's run here weren't blind: the calculation, and our rules for which values count, were refined after results on those cases had been seen, though nothing was fitted to them."}, "values": {"host_band_gap_eV": 2.75, "stable_charges": [2, 1, 0], "transition_levels": [{"charges": "+2/+1", "above_valence_band_eV": 0.24, "below_conduction_band_eV": 2.51}, {"charges": "+1/0", "above_valence_band_eV": 0.78, "below_conduction_band_eV": 1.98}]}}, "DD-RSH-CAM": {"method": {"name": "DD-RSH-CAM supercell at one k-point, with the atoms relaxed from where r²SCAN+rVV10 left them after a search in PBEsol, and corrected for its size, with r²SCAN+rVV10's changes of energy in a larger supercell of 96 atoms", "program": "Our DFT code, after the semilocal runs in VASP 6.6.1, with our own scripts for the search, the relaxations and the size correction", "known_error": "As it's run here, against 16 measured levels of s and p elements on a site (13 in Si or Ge), this method was 0.10 eV off on average, or 10% of the gap (42% at worst), and mostly too high, where guessing mid-gap is 31% off. That passed our mark. It gave no value for 2 more. The tests of the method as it's run here weren't blind: the calculation, and our rules for which values count, were refined after results on those cases had been seen, though nothing was fitted to them."}, "values": {"host_band_gap_eV": 3.36, "stable_charges": [2, 1, 0], "transition_levels": [{"charges": "+2/+1", "above_valence_band_eV": 0.57, "below_conduction_band_eV": 2.78}, {"charges": "+1/0", "above_valence_band_eV": 1.11, "below_conduction_band_eV": 2.25}], "capture_of_a_carrier": {"charge_before": 1, "captures": "electron", "zero_phonon_line_eV": 2.25, "relaxation_energy_eV": 0.29, "mean_phonon_energy_meV": 24, "huang_rhys_factor": 12.1, "classical_barrier_to_nonradiative_capture_eV": 3.36, "emission_peak_if_radiative_eV": 1.96, "emission_width_at_300_K_eV": 0.3}}}}, "formation_energy_from_the_elements_in_mid_gap": {"about": "The guest comes from its element at 0 K, and any atom that it replaces returns to its own, so no compound limits their chemical potentials. The Fermi level is in the middle of HSE06's gap, and each method has its own lowest charge there. The elements have r²SCAN's structures and magnetic orders in each method, but for weak moments and moves worth under 0.05 eV, and any change that r²SCAN found in a larger supercell is added in each. Unless it's noted otherwise, the r²SCAN and rev-vdW-DF2 values are VASP's, shifted by our DFT code's difference from it on single points in r²SCAN. The HSE06 value comes from the same code and supercells as its levels, with no dispersion forces. The rev-vdW-DF2 value comes from single points in VASP on r²SCAN's structures and spins, at each charge within 0.5 eV of the lowest in r²SCAN. HSE06's and rev-vdW-DF2's formation energies haven't been checked against measurements.", "r²SCAN+rVV10": {"program": "VASP, shifted towards our DFT code", "charge": 0, "energy_eV": 0.95}, "HSE06": {"program": "our DFT code", "charge": 0, "energy_eV": 1.07, "by_charge_with_fermi_level_at_valence_band_top_eV": {"+2": 0.06, "+1": 0.29, "0": 1.07}}, "rev-vdW-DF2": {"program": "VASP, shifted towards our DFT code", "charge": 0, "energy_eV": 0.91}, "agreement": {"on_the_sign": "they agree", "spread_eV": 0.16, "spread_as_percent_of_the_mean_size": 16}}, "explaining_quantities": {"about": "These are for the first supercell, and the charges that came out stable, except those whose energy is only an estimate. Each functional relaxes from the last one's structure, and stops once it's predicted to gain under 8 meV more (16 in r²SCAN, after its first step), so distances may be a few hundredths of an Å off its own minimum, or still the last one's. One k-point can split bonds that should be equal, by as much as 6% for a soft centre in a narrow gap, and so a splitting of that size doesn't show a real distortion. A guest's move off its site may be false too. Orbitals are Kohn–Sham ones at the supercell's one k-point, which misses the band edges, and count from that functional's own valence-band top with no correction for the cell's charge, so they aren't transition levels. The nearest atoms needn't all be bonded.", "host_band_edges_on_r²SCAN+rVV10's_structure_with_the_mean_potentials_aligned": {"r²SCAN+rVV10": {"valence_band_top_eV": 0.0, "conduction_band_bottom_eV": 2.4}, "HSE06": {"valence_band_top_eV": -0.29, "conduction_band_bottom_eV": 2.46}}, "host_static_permittivity_in_r²SCAN_principal_values": [7.9, 7.9, 7.9], "r²SCAN+rVV10": {"moments_and_shares": "within VASP's atomic spheres", "nearest_atoms_of_the_replaced_atom_Å": {"Te": [2.83, 2.83, 2.83, 2.83]}, "by_charge": {"+2": {"no_atom_moved_in_this_functional": true, "nearest_atoms_Å": {"Te": [2.92, 2.92, 2.92, 2.93]}, "guest_off_its_site_Å": 0.0, "largest_move_of_a_host_atom_Å": 0.12, "the_cell's_moment_μB": 0, "highest_filled_orbital": {"eV": -0.38, "percent_on_the_guest": 0}, "lowest_empty_orbital": {"eV": 0.42, "percent_on_the_guest": 21}}, "+1": {"no_atom_moved_in_this_functional": true, "nearest_atoms_Å": {"Te": [3.01, 3.01, 3.01, 3.02]}, "guest_off_its_site_Å": 0.0, "largest_move_of_a_host_atom_Å": 0.18, "the_cell's_moment_μB": 1, "moment_on_the_guest_μB": 0.08, "highest_filled_orbital": {"eV": 0.36, "percent_on_the_guest": 19}, "lowest_empty_orbital": {"eV": 0.72, "percent_on_the_guest": 20}}, "0": {"no_atom_moved_in_this_functional": true, "nearest_atoms_Å": {"Te": [3.1, 3.1, 3.1, 3.1]}, "guest_off_its_site_Å": 0.01, "largest_move_of_a_host_atom_Å": 0.27, "the_cell's_moment_μB": 0, "highest_filled_orbital": {"eV": 0.67, "percent_on_the_guest": 18}, "lowest_empty_orbital": {"eV": 3.08, "percent_on_the_guest": 26}}}}, "HSE06": {"moments_and_shares": "Hirshfeld's and Voronoi's, in our DFT code", "nearest_atoms_of_the_replaced_atom_Å": {"Te": [2.83, 2.83, 2.83, 2.83]}, "by_charge": {"+2": {"nearest_atoms_Å": {"Te": [2.88, 2.88, 2.88, 2.88]}, "guest_off_its_site_Å": 0.0, "largest_move_of_a_host_atom_Å": 0.12, "the_cell's_moment_μB": 0, "highest_filled_orbital": {"eV": -0.4, "percent_on_the_guest": 0}, "lowest_empty_orbital": {"eV": 0.96, "percent_on_the_guest": 15}}, "+1": {"nearest_atoms_Å": {"Te": [2.97, 2.97, 2.97, 2.97]}, "guest_off_its_site_Å": 0.0, "largest_move_of_a_host_atom_Å": 0.14, "the_cell's_moment_μB": 1, "moment_on_the_guest_μB": 0.09, "highest_filled_orbital": {"eV": 0.53, "percent_on_the_guest": 13}, "lowest_empty_orbital": {"eV": 1.16, "percent_on_the_guest": 14}}, "0": {"nearest_atoms_Å": {"Te": [3.07, 3.07, 3.07, 3.08]}, "guest_off_its_site_Å": 0.01, "largest_move_of_a_host_atom_Å": 0.25, "the_cell's_moment_μB": 0, "highest_filled_orbital": {"eV": 0.78, "percent_on_the_guest": 12}, "lowest_empty_orbital": {"eV": 3.52, "percent_on_the_guest": 20}}}}, "DD-RSH-CAM": {"moments_and_shares": "Hirshfeld's and Voronoi's, in our DFT code", "nearest_atoms_of_the_replaced_atom_Å": {"Te": [2.84, 2.84, 2.84, 2.84]}, "by_charge": {"+2": {"nearest_atoms_Å": {"Te": [2.87, 2.87, 2.87, 2.87]}, "guest_off_its_site_Å": 0.0, "largest_move_of_a_host_atom_Å": 0.12, "the_cell's_moment_μB": 0, "highest_filled_orbital": {"eV": -0.42, "percent_on_the_guest": 0}, "lowest_empty_orbital": {"eV": 1.54, "percent_on_the_guest": 16}}, "+1": {"nearest_atoms_Å": {"Te": [2.99, 2.99, 2.99, 2.99]}, "guest_off_its_site_Å": 0.01, "largest_move_of_a_host_atom_Å": 0.15, "the_cell's_moment_μB": 1, "moment_on_the_guest_μB": 0.08, "highest_filled_orbital": {"eV": 0.58, "percent_on_the_guest": 13}, "lowest_empty_orbital": {"eV": 1.7, "percent_on_the_guest": 14}}, "0": {"nearest_atoms_Å": {"Te": [3.07, 3.07, 3.07, 3.07]}, "guest_off_its_site_Å": 0.01, "largest_move_of_a_host_atom_Å": 0.24, "the_cell's_moment_μB": 0, "highest_filled_orbital": {"eV": 0.88, "percent_on_the_guest": 12}, "lowest_empty_orbital": {"eV": 4.08, "percent_on_the_guest": 21}}}}}, "structure": {"host": {"relaxed_in": "r²SCAN+rVV10", "relaxed_by": "our DFT code", "cell": {"a": 6.458}, "sites": [["Mg", "3c", 0, 0.5, 0.5], ["Cd", "1a", 0, 0, 0], ["Te", "4e", 0.2529, 0.2529, 0.2529]], "starting_structure": "an ordered model of a disordered alloy, made by putting other elements into a structure from the Materials Project or the Crystallography Open Database and relaxing it with the learned potential PET-OMat"}, "defect_in_r²SCAN+rVV10": {"supercell_vectors_Å": [[6.458, -6.458, 6.458], [6.458, -6.458, -6.458], [6.458, 12.917, 0.0]], "the_16_nearest_atoms_from_the_guest_by_charge_Å": {"+2": [["Te", 1.69, 1.69, 1.68], ["Te", -1.7, -1.68, 1.68], ["Te", 1.69, -1.69, -1.69], ["Te", -1.69, 1.69, -1.68], ["Mg", 3.27, 0.09, -3.27], ["Mg", -3.29, -0.08, -3.27], ["Mg", -0.09, -3.28, -3.27], ["Mg", 0.08, 3.29, -3.27], ["Mg", 3.28, -3.29, 0.07], ["Mg", 0.04, -3.29, 3.28], ["Mg", -3.28, 3.29, 0.07], ["Mg", 3.29, -0.05, 3.29], ["Mg", -0.05, 3.3, 3.28], ["Mg", -3.3, 0.06, 3.28], ["Mg", 3.29, 3.29, -0.08], ["Mg", -3.3, -3.29, -0.08]], "+1": [["Te", 1.74, 1.74, 1.74], ["Te", -1.74, -1.74, 1.73], ["Te", -1.74, 1.74, -1.74], ["Te", 1.74, -1.74, -1.74], ["Mg", 3.28, 0.05, -3.27], ["Mg", -3.28, -0.05, -3.27], ["Mg", 0.05, 3.28, -3.27], ["Mg", -0.05, -3.28, -3.27], ["Mg", -3.28, 3.28, 0.04], ["Mg", 3.28, -3.28, 0.04], ["Mg", 0.02, -3.29, 3.28], ["Mg", -0.02, 3.29, 3.28], ["Mg", 3.29, 3.28, -0.03], ["Mg", 3.29, -0.03, 3.28], ["Mg", -3.29, 0.03, 3.28], ["Mg", -3.29, -3.29, -0.03]], "0": [["Te", 1.77, -1.8, -1.8], ["Te", -1.78, -1.8, 1.79], ["Te", -1.78, 1.78, -1.8], ["Te", 1.78, 1.78, 1.8], ["Mg", -3.28, 3.25, 0.0], ["Mg", 3.27, -3.27, 0.0], ["Mg", 3.28, -0.01, -3.27], ["Mg", 3.28, 3.28, 0.02], ["Mg", -3.27, -0.01, 3.28], ["Mg", 0.01, 3.28, -3.28], ["Mg", -3.29, -0.01, -3.28], ["Mg", 0.0, 3.27, 3.29], ["Mg", 3.27, -0.01, 3.29], ["Mg", 0.0, -3.29, 3.28], ["Mg", -0.02, -3.3, -3.28], ["Mg", -3.28, -3.3, 0.01]]}}}, "notes": {"on all the methods": ["Charges from +2 to −2 were calculated, in a supercell of 48 atoms whose images lie 11.2 Å apart. There, at one mean-value k-point, away from Γ, VASP relaxed 40 defect structures with PBEsol, and then, with r²SCAN+rVV10, the best at each charge that the defect held. A relaxation stops, often at its first step in the second functional, once it is predicted to gain under 4 meV more in the first or 8 meV in the second (16 after its first step), and that gain is counted. One that runs out of steps may have up to 50 meV left. The size correction (after Kumagai and Oba) uses a static permittivity of 7.9. Of the structures in PBEsol, 16 began from random distortions, at charges of +2, +1, 0 and −1. Where PBEsol left other forms near the best there, the lowest few were relaxed in r²SCAN+rVV10 too. Last, six in PBEsol began from the best structure of a nearby charge. That stage found no clearly lower state that is counted.", "Only the nearest neighbours are listed, so longer bonds may be left out.", "Every value leaves out spin–orbit coupling, which in r²SCAN+rVV10 narrows the host's gap by 0.26 eV (11%).", "The host was relaxed with its symmetry kept. On a coarser k-mesh that both codes took, VASP's gap with the supercell's PAW files differs from our DFT code's in HSE06 by −0.081 eV (−3.0%), and in DD-RSH-CAM by −0.085 eV (−2.5%). The conduction-band bottom is set by our DFT code's gap, so depths below it from VASP's cells would change by as much against VASP's own.", "DD-RSH-CAM's share of exact exchange comes from the electronic permittivity in r²SCAN, and wasn't made self-consistent. Fitted to the screening in the random-phase approximation on r²SCAN's bands, its inverse range is 1.11 Å⁻¹.", "The search can still miss a lower structure. In 91 settled defects of a random sample, twelve further random starting structures at each charge that they held lowered the least energy at some Fermi level by over 0.1 eV in 11, in r²SCAN's first supercell. The median of those falls was 0.4 eV (17% of the gap), and the largest 1.9 eV. Counting unstable charges too, 27 of 424 states fell by over 0.1 eV. This record's values include no such further random structures.", "To scale any error here, 0.1 eV is 3.6% of this crystal's gap in HSE06. The tests and other runs of ours that the methods' notes cite mostly used earlier builds of the programs."], "on r²SCAN+rVV10": ["Aligned by the mean electrostatic potential, HSE06's valence-band top lies 0.29 eV below r²SCAN+rVV10's, and its conduction-band bottom 0.06 eV above r²SCAN+rVV10's, whose gap is 2.40 eV with the supercell's settings. Unless it is said below, a deep level stays put while those edges move, so its depth changes by that edge's shift.", "With r²SCAN+rVV10, VASP also relaxed the states that are stable or nearly so in a larger supercell, of 96 atoms whose images lie 15.8 Å apart, and corrected them likewise. That changed their energies by −0.02 eV at +2, −0.02 eV at +1 and −0.02 eV at 0. The results include those changes, while the structures and the relaxation that follows a capture are the first cell's. Any other charge takes the change of the nearest one that was repeated. Counting from the valence-band top, the first cell alone gave (+2/+1) at 0.23 eV; (+1/0) at 0.83 eV.", "No negative state was found to be stable in the gap (though the crossing (0/−1) lies only 0.31 eV inside the conduction band).", "At a charge of +2, it has 4 Te at 2.92 Å, where Cd had 4 Te at 2.83 Å. At a charge of +1, with one unpaired electron and 83% of the atoms' spin on four Te and one Pb, it has 4 Te at 3.01 Å, where Cd had 4 Te at 2.83 Å. At a charge of 0, it has 4 Te at 3.10 Å, where Cd had 4 Te at 2.83 Å.", "These energies put the crystal 1 meV per atom above its competing phases of other formulas, which is within the functional's error, so it is taken as level with them, which narrows the chemical potentials' range or fixes them.", "At a charge of +1 the defect can capture an electron from the conduction-band bottom, which frees 1.92 eV. The atoms then move, by 2.8 amu^½ Å in mass-weighted distance, and give 0.23 eV to phonons, so the emission peaks at 1.69 eV. Of that relaxation, 0.09 eV is the correction for the cell's size, mostly for the ions' polarisation beyond it. The motion and its forces are only those within the cell. By the forces that set off that motion, the phonons' mean energy is 25 meV, and so the Huang–Rhys factor is 9.3. That makes the band 0.18 eV wide at half its height in the cold, and 0.27 eV at 300 K. The two states' parabolas cross 3.1 eV up, which is the classical barrier to capture without light. Any error in HSE06's gap passes into these energies. Stiff modes rule the phonons' mean energy, so the Huang–Rhys factor is a lower bound. In our tests of an earlier version of this method in GaN, emission peaks were 0.15 to 0.9 eV too low, or 4 to 26% of its gap.", "Spin–orbit coupling is left out, and could move a level in the 6p shell of Pb by half an eV or more, though hardly one in its 6s shell. That near the valence-band top, and at so high a charge, (+2/+1) may not lie in the gap at all, given the error of the correction for the cell's size.", "With the Fermi level less than 0.08 eV above the valence-band top its energy is below zero, so it would form until it had pushed the Fermi level back.", "The level (+2/+1) lies inside r²SCAN's own valence band, and would leave the gap if it moved with that edge to HSE06's. HSE06 often makes so wide a gap too narrow, by a few tenths of an eV or, in the widest, by over 2 eV, so levels may lie further from one edge or both than is given, and one just inside the true gap may be missed. The edges' error also passes into the formation energies of charged states, and of those with a shallow or localised carrier.", "The chemical potentials rest on energies at 0 K in r²SCAN+rVV10, by our DFT code, of the elements, the host and any competing phases, each relaxed within its symmetry and searched for lower magnetic states in small cells. Those phases were picked from lists of known and predicted crystals by earlier calculations and learned potentials' estimates, so one may have been missed. Unmeasured cells that seem to be only the host with a little of the guest weren't counted.", "The formation energy depends only on the difference between the two chemical potentials, and other pairs may give the same."], "on HSE06": ["Our DFT code then relaxed the perfect cell and five of the defect's structures in HSE06, on the same lattice but without dispersion forces. The perfect cell's atoms hardly moved. The valence-band top and the gap of 2.75 eV are HSE06's by our DFT code for the crystal's own cell, whose atoms were relaxed likewise, but on a k-mesh and with its symmetry kept. That hardly changed the gap.", "At each structure's end our DFT code searched for a lower electronic state, with the net spin free. The atoms were held in that search, so it can miss a state that is lower only once they have moved. For the states that count it found none more than 0.03 eV lower.", "With r²SCAN+rVV10, VASP also relaxed the states that are stable or nearly so in a larger supercell, of 96 atoms whose images lie 15.8 Å apart, and corrected them likewise. That changed their energies by −0.02 eV at +2, −0.02 eV at +1 and −0.02 eV at 0. HSE06 wasn't run in that cell, and its energies at those charges are given the same changes. Any other charge takes the change of the nearest one that was repeated.", "No negative state was found to be stable in the gap (though the crossing (0/−1) lies only 0.31 eV inside the conduction band).", "Counting from the valence-band top, the study from r²SCAN+rVV10's energies, in the same gap, has (+2/+1) at 0.23 eV; (+1/0) at 0.83 eV.", "At a charge of +2, it has 4 Te at 2.88 Å, where Cd had 4 Te at 2.83 Å. At a charge of +1, with one unpaired electron and 79% of the atoms' spin on four Te and one Pb, it has 4 Te at 2.97 Å, where Cd had 4 Te at 2.83 Å. At a charge of 0, it has 4 Te at 3.07 Å, where Cd had 4 Te at 2.83 Å.", "The defect's own relaxation in HSE06 gained 0.03 eV at +2, 0.01 eV at +1, 0.00 eV at 0, 0.00 eV at −1 and 0.01 eV at −2.", "Of that relaxation, 0.09 eV is the correction for the cell's size, mostly for the ions' polarisation beyond it. The motion and its forces are only those within the cell. By the forces that set off that motion, the phonons' mean energy is 22 meV, and so the Huang–Rhys factor is 14. That makes the band 0.20 eV wide at half its height in the cold, and 0.31 eV at 300 K. The two states' parabolas cross 2.2 eV up, which is the classical barrier to capture without light. Any error in HSE06's gap passes into these energies. Stiff modes rule the phonons' mean energy, so the Huang–Rhys factor is a lower bound. This hybrid's light, as it's calculated here, wasn't checked against measurement.", "Spin–orbit coupling is left out, and could move a level in the 6p shell of Pb by half an eV or more, though hardly one in its 6s shell. That near the valence-band top, and at so high a charge, (+2/+1) may not lie in the gap at all, given the error of the correction for the cell's size.", "HSE06 often makes so wide a gap too narrow, by a few tenths of an eV or, in the widest, by over 2 eV, so levels may lie further from one edge or both than is given, and one just inside the true gap may be missed."], "on DD-RSH-CAM": ["Our DFT code then relaxed the perfect cell and five of the defect's structures in DD-RSH-CAM, on the same lattice but without dispersion forces. The perfect cell's atoms moved by up to 0.01 Å, which gained 0.00 eV, and the defect's structures were given the same moves beforehand. The valence-band top and the gap of 3.36 eV are DD-RSH-CAM's by our DFT code for the crystal's own cell, whose atoms were relaxed likewise, but on a k-mesh and with its symmetry kept. That narrowed the gap by 0.01 eV. DD-RSH-CAM's share of exact exchange falls from 100% at short range to 18% at long range, which is the inverse of the crystal's electronic permittivity, and is half way between at 0.4 Å.", "At each structure's end our DFT code searched for a lower electronic state, with the net spin free. The atoms were held in that search, so it can miss a state that is lower only once they have moved. For the states that count it found none more than 0.03 eV lower.", "With r²SCAN+rVV10, VASP also relaxed the states that are stable or nearly so in a larger supercell, of 96 atoms whose images lie 15.8 Å apart, and corrected them likewise. That changed their energies by −0.02 eV at +2, −0.02 eV at +1 and −0.02 eV at 0. DD-RSH-CAM wasn't run in that cell, and its energies at those charges are given the same changes. Any other charge takes the change of the nearest one that was repeated.", "No negative state was found to be stable in the gap (though the crossing (0/−1) lies only 0.04 eV inside the conduction band).", "Counting from the valence-band top, the study from r²SCAN+rVV10's energies, in HSE06's gap of 2.8 eV, has (+2/+1) at 0.23 eV; (+1/0) at 0.83 eV. That puts (+2/+1) 2.53 eV and (+1/0) 1.92 eV below HSE06's conduction-band bottom.", "At a charge of +2, it has 4 Te at 2.87 Å, where Cd had 4 Te at 2.84 Å. At a charge of +1, with one unpaired electron and 81% of the atoms' spin on four Te and one Pb, it has 4 Te at 2.99 Å, where Cd had 4 Te at 2.84 Å. At a charge of 0, it has 4 Te at 3.07 Å, where Cd had 4 Te at 2.84 Å.", "At a charge of −2 it can rearrange, but the best such structure that was found misses being stable by 0.32 eV where it comes nearest: it has 4 Te at 3.13 to 3.68 Å and 3 Mg at 3.32 to 3.47 Å, where Cd had 4 Te at 2.84 Å, and lies 0.9 Å off the site.", "The defect's own relaxation in DD-RSH-CAM gained 0.05 eV at +2, 0.01 eV at +1, 0.00 eV at 0, 0.00 eV at −1 and 0.01 eV at −2.", "The atoms then move, by 2.7 amu^½ Å in mass-weighted distance, and give 0.29 eV to phonons, so the emission peaks at 1.96 eV. Of that relaxation, 0.09 eV is the correction for the cell's size, mostly for the ions' polarisation beyond it. The motion and its forces are only those within the cell. By the forces that set off that motion, the phonons' mean energy is 24 meV, and so the Huang–Rhys factor is 12. That makes the band 0.19 eV wide at half its height in the cold, and 0.30 eV at 300 K. The two states' parabolas cross 3.4 eV up, which is the classical barrier to capture without light. Any error in DD-RSH-CAM's gap passes into these energies. Stiff modes rule the phonons' mean energy, so the Huang–Rhys factor is a lower bound. This hybrid's light, as it's calculated here, wasn't checked against measurement.", "Spin–orbit coupling is left out, and could move a level in the 6p shell of Pb by half an eV or more, though hardly one in its 6s shell."]}, "run_times": ["HSE06 single point, with a search for lower states, in our DFT code, 2 runs (48 atoms): 160 to 230 s each on 8 vCPUs (AMD EPYC, Intel Xeon).", "HSE06 relaxation, with a search for lower states, in our DFT code, 6 runs (48 atoms): 78 to 480 s each on 8 vCPUs (AMD EPYC, Intel Xeon).", "HSE06 band edges of the host in our DFT code (8 atoms): 6 s on 16 vCPUs (AMD EPYC).", "HSE06 relaxation of the host's own cell in our DFT code (8 atoms): 12 s on 8 vCPUs (Intel Xeon).", "HSE06 band edges of the host in our DFT code (8 atoms): 13 s on 8 vCPUs (Intel Xeon).", "DD-RSH-CAM single point, with a search for lower states, in our DFT code, 2 runs (48 atoms): 158 to 216 s each on 8 vCPUs (AMD EPYC, Intel Xeon).", "DD-RSH-CAM relaxation, with a search for lower states, in our DFT code, 6 runs (48 atoms): 153 to 1,005 s each on 8 vCPUs (AMD EPYC, Intel Xeon).", "DD-RSH-CAM band edges of the host in our DFT code (8 atoms): 9 s on 16 vCPUs (AMD EPYC).", "DD-RSH-CAM relaxation of the host's own cell in our DFT code (8 atoms): 51 s on 8 vCPUs (Intel Xeon).", "DD-RSH-CAM band edges of the host in our DFT code (8 atoms): 52 s on 8 vCPUs (Intel Xeon).", "HSE06 single point of a reference in our DFT code, 2 runs (1 to 2 atoms): 15 to 17 s each on 8 vCPUs (AMD EPYC).", "r²SCAN+rVV10 single point, with a search for lower states, in our DFT code, 4 runs (48 atoms): 68 to 260 s each on 8 vCPUs (AMD EPYC, Intel Xeon).", "r²SCAN+rVV10 single point of a reference in our DFT code, 2 runs (1 to 2 atoms): 3 to 4 s each on 8 vCPUs (AMD EPYC).", "G₀W₀ of the host in our DFT code (8 atoms): 9 s on 16 vCPUs (AMD EPYC).", "G₀W₀ of a doped supercell in our DFT code, 2 runs (48 atoms): 449 to 1,299 s each on 16 vCPUs (Intel Xeon)."]}